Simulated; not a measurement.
{"formula": "Cs2AgBiBr6", "space_group": "Fm-3m", "property": "the thermal expansion, the Grüneisen parameter, and the volume and bulk modulus when warm", "method": {"name": "quasi-harmonic phonons, starting from the crystal as relaxed in r²SCAN+rVV10", "program": "The DFT code; the learned potential PET-OMAD; the learned potential PET-MAD; the learned potential PET-OMat", "settings": {"functional": "r2SCAN", "axes": false}, "run_in": "r²SCAN+rVV10", "in_general": "Phonons at a few wavevectors are calculated with the crystal pulled and pushed, after relaxing it in the chosen functional. Grüneisen's relation gives the expansion, at the volume of 0 K. Further anharmonicity and magnetic disorder are left out. For 50 simple crystals at 300 K, PBEsol and r²SCAN were typically 5–10% off measurement, and one time in ten a quarter off (Adachi, 2009; Corruccini and Gniewek, 1961; others). The DFT code gives the forces and stresses. Our own scripts take the compliance and the phonons by finite differences, and sum over the modes. Learned potentials, on structures that they relaxed, usually guide the choice of wavevectors and swelling."}, "values": {"mean_linear_thermal_expansion_at_300_K_by_r²SCAN+rVV10_in_10⁻⁶/K": null, "mean_linear_thermal_expansion_from_300_to_1000_K_by_r²SCAN+rVV10_in_10⁻⁶/K": null, "mean_Grüneisen_parameter_at_300_K_by_r²SCAN+rVV10": null, "thermal_pressure_coefficient_at_300_K_by_r²SCAN+rVV10_in_MPa/K": null, "Reuss_bulk_modulus_at_300_K_by_r²SCAN+rVV10_in_GPa": null, "heat_capacity_at_constant_pressure_at_300_K_by_r²SCAN+rVV10_in_J/(K·mol_of_atoms)": null, "volume_at_300_K_with_vibrations_by_r²SCAN+rVV10_in_Å³_per_atom": null, "mean_linear_thermal_expansion_at_300_K_in_the_full_quasi-harmonic_approximation_by_r²SCAN+rVV10_in_10⁻⁶/K": null, "share_of_the_positive_part_of_the_expansion_at_300_K_that_modes_with_a_negative_Grüneisen_parameter_cancel_by_r²SCAN+rVV10_in_%": null}, "structure": {"cell": {"a": 11.236}, "sites": [["Cs", "8c", 0.25, 0.25, 0.25], ["Ag", "4a", 0, 0, 0], ["Bi", "4b", 0.5, 0.5, 0.5], ["Br", "24e", 0.2472, 0, 0]], "relaxed_in": "r²SCAN+rVV10", "starting_structure": "a calculated one from the Materials Project"}, "notes_on_the_results": {"notes": ["Thermal expansion, quasi-harmonic to first order, in the DFT code with r²SCAN+rVV10. The expansion isn't settled, since at the volume that the crystal has at rest there is an imaginary mode of 13i cm⁻¹ at q = (1/2, 0, 0), which has 100% of its kinetic energy on Br. The energy's curvature along it is −0.052 eV/Å², which here the atoms' finite shifts or the k-points could feign, so whether the crystal is unstable isn't known. Here q is in the reciprocal axes of the conventional cell."]}, "run_times": {"this_calculation": ["The learned potential PET-OMAD, relaxation, and quasi-harmonic phonons in supercells (10-atom unit cell): 25 s on 4 vCPUs (AMD EPYC).", "The learned potential PET-MAD, relaxation, and quasi-harmonic phonons in supercells (10-atom unit cell): 34 s on 4 vCPUs (AMD EPYC).", "The learned potential PET-OMat, relaxation, and quasi-harmonic phonons in supercells (10-atom unit cell): 32 s on 4 vCPUs (AMD EPYC).", "The learned potential PET-MAD, search for soft phonons and shears in small supercells, with nothing relaxed (10-atom unit cell, 3 irreducible q-points): 22 s on 4 vCPUs (AMD EPYC).", "The learned potential PET-OMat, search for soft phonons and shears in small supercells, with nothing relaxed (10-atom unit cell, 3 irreducible q-points): 21 s on 4 vCPUs (AMD EPYC).", "r²SCAN+rVV10 single point, 12 runs (10 atoms): from 35 s (5×5×5 k-mesh) to 91 s (4×4×4 k-mesh) on 4 vCPUs (Intel Xeon), summing to 11 min.", "r²SCAN+rVV10 single point, 36 runs: from 13 s (20 atoms, 64 k-points) to 16 min (40 atoms, 3×3×3 k-mesh) on 16 vCPUs (Intel Xeon), summing to 3.4 h.", "Together these used 56 vCPU-hours."]}}